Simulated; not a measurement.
{"formula": "Nb2VRu3", "space_group": "Pmma", "property": "electric field gradients and quadrupole couplings", "method": {"name": "r²SCAN", "program": "dft", "known_error": "In our tests on 74 crystals, 83 quadrupole couplings of various elements lay typically 10% from the measured ones, and within 25% four times in five, though small ones can be far off."}, "notes": ["The gradients are for atoms at rest. Vzz is the tensor's principal value of largest size. A coupling is the size of eQVzz/h, for the isotope's tabulated quadrupole moment Q (Stone, IAEA, INDC(NDS)-0833, 2021). A site's number counts its element's sites in the structure's order."], "caution": "Some of these results are doubtful; see the notes after them.", "structure": {"cell": {"a": 13.478, "b": 2.988, "c": 4.464}, "sites": [["Nb", "4i", 0.0781, 0, 0.2006], ["V", "2e", 0.25, 0, 0.6951], ["Ru", "2f", 0.25, 0.5, 0.1826], ["Ru", "4j", 0.0998, 0.5, 0.6879]], "relaxed_in": "r²SCAN", "starting_structure": "a calculated one, made by putting other elements into a structure from the Materials Project or the Crystallography Open Database and relaxing it with the learned potential PET-OMat"}, "values": {"sites": {"Nb": {"Vzz_1e21_V_per_m2": 1.89, "asymmetry": 0.84, "Vzz_axis": "at 74° to its shortest bond (to Ru)", "isotope": "93Nb", "quadrupole_coupling_size_MHz": 14.7, "highest_NQR_line_MHz": 2.3}, "V": {"Vzz_1e21_V_per_m2": 1.35, "asymmetry": 0.51, "isotope": "51V", "quadrupole_coupling_size_MHz": 1.69, "highest_NQR_line_MHz": 0.353}, "Ru1": {"Vzz_1e21_V_per_m2": 2.3, "asymmetry": 0.38, "isotope": "101Ru", "quadrupole_coupling_size_MHz": 25.6, "highest_NQR_line_MHz": 7.48}, "Ru2": {"Vzz_1e21_V_per_m2": -5.37, "asymmetry": 0.33, "isotope": "101Ru", "quadrupole_coupling_size_MHz": 59.8, "highest_NQR_line_MHz": 17.6}}}, "ground_state": {"method": "r²SCAN", "program": "dft", "energy_above_hull_meV_per_atom": 45, "magnetic_order": "none"}, "notes_on_the_results": {"notes": ["By Löwdin's projections, Nb's d orbitals hold 4.21 electrons, and dxy + dx²−y² − (dxz + dyz)/2 − dz² is −0.01, with z along the axis of Vzz. These counts move charge from anions to cations, so they compare only between sites with like neighbours, and to about 0.03 electron. A positive imbalance makes Vzz more positive, but uneven p orbitals, which aren't counted, often outweigh it.", "At V, Ru1 and Ru2, a coarser mesh of k-points may change the gradient by up to a quarter, or by 0.04 × 10²¹ V/m² where it is small.", "Where the asymmetry is near 1, Vzz's sign and axis say little."]}, "run_times": {"this_property": ["r²SCAN single point with electric field gradients (12 atoms, 1,008 k-points): 14 s on 16 vCPUs (AMD EPYC).", "r²SCAN single point with electric field gradients (12 atoms, 486 k-points): 34 s on 4 vCPUs (AMD EPYC).", "r²SCAN single point (12 atoms, 486 k-points): 56 s on 4 vCPUs (AMD EPYC).", "Together these used 9.7 vCPU-minutes."]}}